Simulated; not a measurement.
{"formula": "C13H8Br3CuN2O", "space_group": "Pc", "property": "Bader charges", "method": {"name": "r²SCAN+rVV10, with Bader's analysis of the density", "program": "our DFT code", "known_error": "In our tests on over 100 crystals, our DFT code's and VASP's mean charges of an element differed by 0.01 e in the median, and by about 0.3 e at most, in perchlorates, where our DFT code's match a calculation with all the electrons."}, "notes": ["Sites are numbered by element in the order of the structure's list, and are given only where an element's atoms differ by 0.05 e or more.", "A Bader charge is not an oxidation state: in a salt it's usually smaller, and in an alloy it also counts how the atoms share the space.", "Our own script averages the atoms' charges, and gives any maximum of the density on a bond between two like atoms of a non-metal or metalloid to those atoms.", "The remaining notes are on the crystal's structure and ground state.", "r²SCAN binds monovalent Cu in halides too weakly against divalent Cu and the metal, by 0.3 to 0.5 eV for each Cu atom in our tests against measurement. So it makes the real CuCl, CuBr and CuI unstable, and halides with less Cu too stable.", "r²SCAN+rVV10 puts Cu's and Ag's filled d levels too high, so such a compound's gap is typically 0.6 to 1.1 eV too narrow, and can close."], "structure": {"cell": {"a": 3.948, "b": 14.382, "c": 12.097, "beta": 102.14}, "sites": [["N", "2a", 0, 0.0359, 0], ["N", "2a", 0.0917, 0.3309, 0.3016], ["H", "2a", 0.1388, 0.4272, 0.5808], ["H", "2a", 0.4878, 0.3208, -0.0063], ["H", "2a", 0.5716, 0.3432, 0.7252], ["H", "2a", 0.5969, 0.4326, 0.464], ["H", "2a", 0.7632, 0.1588, 0.299], ["H", "2a", 0.8035, 0.4126, 0.9116], ["H", "2a", 0.876, 0.0411, 0.9184], ["H", "2a", 0.9824, 0.0247, 0.5406], ["Cu", "2a", 0.1579, 0.2551, 0.4352], ["C", "2a", 0.14, 0.4565, 0.1943], ["C", "2a", 0.2095, 0.1046, 0.0489], ["C", "2a", 0.2407, 0.4574, 0.6631], ["C", "2a", 0.2583, 0.4165, 0.3001], ["C", "2a", 0.2529, 0.1881, 0.9921], ["C", "2a", 0.401, 0.099, 0.1616], ["C", "2a", 0.4805, 0.4109, 0.7452], ["C", "2a", 0.467, 0.2585, 0.0416], ["C", "2a", 0.4984, 0.4633, 0.3817], ["C", "2a", 0.6084, 0.4502, 0.8517], ["C", "2a", 0.621, 0.1678, 0.2125], ["C", "2a", 0.6584, 0.2493, 0.1527], ["C", "2a", 0.8887, 0.3226, 0.2006], ["O", "2a", 0.9072, 0.3967, 0.1316], ["Br", "2a", 0.0097, 0.2035, 0.8405], ["Br", "2a", 0.3415, 0.01, 0.7432], ["Br", "2a", 0.7243, 0.2088, 0.5345]], "relaxed_in": "r²SCAN+rVV10", "starting_structure": "a measured one from the Crystallography Open Database"}, "values": {"mean_charges_e": {"N": -1.29, "H": 0.17, "Cu": 0.57, "C": 0.19, "O": -1.16, "Br": -0.24}, "charges_of_unlike_sites_e": {"H1": 0.07, "H2": 0.1, "H3": 0.08, "H4": 0.07, "H5": 0.09, "H6": 0.06, "H7": 0.46, "H8": 0.47, "C1": 0.42, "C2": 0.62, "C3": 0.03, "C4": 0.41, "C5": -0.09, "C6": -0.09, "C7": -0.01, "C8": 0.03, "C9": -0.01, "C10": -0.03, "C11": 0.03, "C12": 0.05, "C13": 1.14, "Br1": -0.06, "Br2": -0.07, "Br3": -0.58}, "mean_basin_volumes_Å3": {"N": 14.9, "H": 5.6, "Cu": 17.6, "C": 9.6, "O": 13.7, "Br": 35.1}}, "ground_state": {"method": "r²SCAN+rVV10", "program": "our DFT code", "energy_above_hull_meV_per_atom": 287, "magnetic_order": "none"}, "run_times": {"this_property": ["Our DFT code, r²SCAN+rVV10 single point with Bader charges (56 atoms, 64 k-points): 58 s on 16 vCPUs (AMD EPYC)."]}}